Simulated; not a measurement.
{"formula": "Au3Sb2F18", "space_group": "P2_1/c", "property": "electronic permittivity and Born charges", "method": {"name": "HSE06 perturbation theory, with the ions held, on the structure from r²SCAN+rVV10, in its magnetic order", "program": "dft", "known_error": "In our tests of HSE06 on 15 magnetic insulators, beside four in which it gave no value or didn't finish, the electronic permittivity was typically 6% from the measured one, and no crystal's mean error was much over 10%, except in two compounds of Eu, whose values were 20 and 51% too high, but no tested crystal was made of layers or chains or had a moment on a 4d or 5d metal."}, "notes": ["The indices and the reflectance, at normal incidence, hold well below the gap and above the vibrations, and the polarisability is by Clausius and Mossotti's relation. A single permittivity is a mean over directions, and the single index and the reflectance follow from the mean electronic permittivity. The principal indices are listed lowest first, and the birefringence is their spread.", "Tensors have x along a and y in the plane of a and b, and a Born tensor is that of the atom at its site's listed position, with a row for each direction of the field. An element's sites are numbered in the structure's order.", "The structure's stability wasn't tested in HSE06.", "The values leave out spin–orbit coupling.", "The remaining notes are on the crystal's structure and ground state.", "Without a U, the gap in r²SCAN+rVV10 of a compound with moments on an open d shell can be several times too narrow.", "With spin–orbit coupling a gap in r²SCAN+rVV10 is usually too narrow, so it needn't be nearer the real one than the gap without.", "r²SCAN+rVV10 can choose the wrong magnetic order, or give one to a crystal that really has none."], "caution": "Some of these results are doubtful; see the notes after them.", "structure": {"cell": {"a": 8.92, "b": 8.259, "c": 9.892, "beta": 118.49}, "sites": [["Au", "2a", 0, 0, 0], ["Au", "4e", 0.1706, 0.1696, 0.3672], ["Sb", "4e", 0.3638, 0.6247, 0.2259], ["F", "4e", 0.0948, 0.2107, 0.6836], ["F", "4e", 0.1393, 0.5241, 0.7435], ["F", "4e", 0.1674, 0.6296, 0.2518], ["F", "4e", 0.1972, 0.1324, 0.9859], ["F", "4e", 0.225, 0.03, 0.5497], ["F", "4e", 0.2588, 0.7151, 0.5737], ["F", "4e", 0.4356, 0.0609, 0.8481], ["F", "4e", 0.4588, 0.1026, 0.3233], ["F", "4e", 0.4819, 0.728, 0.8856]], "relaxed_in": "r²SCAN+rVV10", "starting_structure": "a measured one from the Crystallography Open Database"}, "values": {"electronic_permittivity": 2.61, "refractive_index": 1.62, "principal_refractive_indices": [1.52, 1.637, 1.684], "birefringence": 0.163, "reflectance_below_the_gap": 0.055, "electronic_polarisability_Å3_per_formula_unit": 26.7, "electronic_permittivity_tensor": [[2.36, 0, -0.15], [0, 2.68, 0], [-0.15, 0, 2.79]], "born_charges_e": [{"site": "Au1", "mean": 2.48, "tensor": [[2.35, 0.43, -0.33], [0.78, 2.1, 0.4], [-0.38, -0.12, 2.99]]}, {"site": "Au2", "mean": 2.64, "tensor": [[1.62, -0.34, -0.44], [0.06, 3.15, 0.19], [-0.38, 0.36, 3.14]]}, {"site": "Sb", "mean": 4.48, "tensor": [[4.24, 0.06, 0.14], [0.17, 4.63, 0.34], [0.32, 0.48, 4.57]]}, {"site": "F1", "mean": -0.64, "tensor": [[-0.36, 0.09, 0.16], [0.06, -0.59, -0.25], [0.1, -0.26, -0.97]]}, {"site": "F2", "mean": -0.95, "tensor": [[-0.34, -0.26, 0.24], [-0.09, -1.07, 0.8], [0.08, 0.7, -1.43]]}, {"site": "F3", "mean": -0.95, "tensor": [[-1.47, 0.04, -0.02], [0.08, -0.73, 0.02], [0.04, 0.01, -0.67]]}, {"site": "F4", "mean": -0.97, "tensor": [[-0.82, -0.67, 0.3], [-0.63, -1.37, 0.58], [0.35, 0.77, -0.72]]}, {"site": "F5", "mean": -1.24, "tensor": [[-0.45, -0.01, 0.02], [0.02, -1.36, 1.17], [0.01, 1.15, -1.92]]}, {"site": "F6", "mean": -0.95, "tensor": [[-0.77, -0.21, -0.14], [-0.21, -1.14, -0.36], [-0.14, -0.24, -0.93]]}, {"site": "F7", "mean": -0.84, "tensor": [[-0.7, 0.02, 0.01], [0.02, -1.0, -0.18], [-0.02, -0.24, -0.83]]}, {"site": "F8", "mean": -0.91, "tensor": [[-1.37, -0.02, 0.12], [0.05, -0.68, 0.01], [0.02, 0.03, -0.67]]}, {"site": "F9", "mean": -0.9, "tensor": [[-0.75, 0.14, -0.23], [0.09, -0.88, 0.25], [-0.2, 0.34, -1.07]]}]}, "ground_state": {"method": "r²SCAN+rVV10", "program": "dft", "energy_above_hull_meV_per_atom": 0, "magnetic_order": "antiferromagnetic"}, "notes_on_the_results": {"notes": ["Light that passes straight through the layers has indices of 1.637 and 1.677, which differ by 0.040.", "Where the gap without exact exchange is narrow or closed, as it is here, HSE06's electronic permittivity can be far off.", "The remaining notes are on the crystal's structure and ground state.", "The ground state's band edges weren't searched for again with spin–orbit coupling, so its gap with that may be too wide."]}, "run_times": {"this_property": ["HSE06 single point (46 atoms, 16 k-points, spin-polarised): 2.6 min on 16 vCPUs (Intel Xeon).", "HSE06 DFPT permittivity and Born charges with their ground state (46 atoms, 16 k-points, further k-points of its own for the field's response, spin-polarised): 1.9 h on 32 vCPUs (Intel Xeon).", "Together these used 62 vCPU-hours."]}}